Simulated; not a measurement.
{"formula": "Pb2CdS3", "space_group": "Imm2", "property": "refractive index and optical absorption", "method": {"name": "r²SCAN with spin–orbit coupling, by independent particles, with the shift that would give HSE06's gap without the coupling, and without excitons, local fields or phonons", "program": "dft", "known_error": "In our tests it missed 15 measured gaps of compounds of Tl, Pb or Bi by 0.4 eV on average, mostly too low, and eight refractive indices were 4% too high."}, "notes": ["Each transition is smeared by 0.1 eV, which limits how well an onset is placed.", "Local fields would lower the index and the absorption most for light polarised perpendicular to its layers. In our tests on four layered semiconductors, that index less the one within the layers was 0.2 to 0.6 too high, so a large birefringence may be half the real one, and a small one many times too small or of the wrong sign."], "caution": "The crystal's structure or ground state is in some doubt; see the notes after the results.", "values": {"refractive_index_at_long_wavelengths": 3.5, "electronic_permittivity": 12.3, "refractive_index_at_589_nm": 4.25, "refractive_index_at_589_nm_by_polarisation": {"along a": 4.29, "along b": 4.16, "along c": 4.29}, "birefringence_at_long_wavelengths": 0.196, "birefringence_at_589_nm": 0.134, "abbe_number": null, "onset_of_direct_absorption_at_1_per_μm_eV": 1.08, "onset_above_band_gap_eV": 0.16, "onset_of_direct_absorption_at_10_per_μm_eV": 1.96, "direct_absorption_at_589_nm_per_μm": 16, "efficiency_of_an_ideal_solar_cell_0.5_μm_thick_by_direct_absorption_percent": 25.9}, "structure": {"cell": {"a": 4.152, "b": 17.095, "c": 4.176}, "sites": [["Pb", "4d", 0, 0.3382, 0], ["Cd", "2a", 0, 0, 0.0575], ["S", "2b", 0, 0.5, 0.972], ["S", "4d", 0, 0.1509, 0.9745]], "relaxed_in": "r²SCAN+rVV10", "starting_structure": "a calculated one from the Alexandria database"}, "ground_state": {"method": "r²SCAN+rVV10", "program": "dft", "energy_above_hull_meV_per_atom": 41, "magnetic_order": "none"}, "notes_on_the_results": {"notes": ["Every transition is moved up by 0.22 eV, which without the coupling would make the least direct gap 1.53 eV, as in HSE06. The coupling narrows r²SCAN's least direct gap by 0.45 eV, to 0.87 eV, which the shift makes 1.08 eV. It narrows r²SCAN's band gap by 0.06 eV, and the same change turns the 0.99 eV in HSE06 into 0.93 eV.", "Some polarisation reaches 1 per μm at 1.08 eV, and at 1.20 eV all of them do, a spread of 0.12 eV. By axis, it is first reached at 1.08 eV along a, 1.20 eV along b and 1.08 eV along c.", "Up to 8 eV, the mean ε₂, smoothed by 0.1 eV, has peaks of 22 at 3.5 eV and 4.6 at 7.6 eV.", "Light of 589 nm lies above the direct gap, so the index there is the real part of a complex one, which we haven't tested and which can change fast with the wavelength. The mean index doesn't rise from 656 nm to 486, where it is 4.07 and 3.99, so it has no Abbe number.", "Sunlight (AM1.5G) offers 51.8 mA/cm² above the band gap of 0.93 eV, of which a film 500 nm thick on a mirror, with no reflection at its front, absorbs 44.1 by direct transitions. With only the radiative loss of a perfect absorber with that gap, a film's efficiency would be 25.9%.", "Without the coupling, by the same functional and shift, absorption would reach 1 per μm at 1.58 eV, which is 0.59 eV above its band gap of 0.99 eV; the spread between polarisations would be 0.16 eV; at 589 nm the absorption would be 4.2 per μm and the index 3.89; a film's efficiency would be 16.4%.", "The onsets share the error of HSE06's gap. In our tests on 27 semiconductors to which it gave under 1 eV, HSE06 missed the measured gap by 0.2 eV on average.", "The remaining notes are on the crystal's structure and ground state.", "Spin–orbit coupling narrows the gap in r²SCAN+rVV10 little, if at all. In our tests on such compounds of Pb, Bi or Po, that gap was typically 20 to 30% narrower than HSE06's, which may itself be too wide."]}, "run_times": {"this_property": ["r²SCAN single point, 2 runs (6 atoms): 9 s (64 k-points) and 18 s (243 k-points) on 4 vCPUs (Intel Xeon).", "r²SCAN single point with band energies, 3 runs (6 atoms, 144 k-points): from 10 s (bands at 10 k-points) to 24 s (bands at 148 k-points) on 4 vCPUs (Intel Xeon), summing to 51 s.", "HSE06 single point with band energies (6 atoms, 147 k-points, bands at 5 k-points): 34 s on 16 vCPUs (Intel Xeon).", "r²SCAN+SOC single point with band energies (6 atoms, 100 k-points, with a search for the band edges over many further k-points): 14 s on 16 vCPUs (Intel Xeon).", "r²SCAN+SOC single point with independent-particle optics (6 atoms, 405 k-points, 10,935-point k-mesh for the optics, 122 bands): 9.8 min on 16 vCPUs (Intel Xeon).", "r²SCAN single point with independent-particle optics (6 atoms, 405 k-points, 10,935-point k-mesh for the optics, 61 bands): 98 s on 16 vCPUs (Intel Xeon).", "r²SCAN single point with independent-particle optics (6 atoms, 200 k-points, 61 bands, k·p interpolation between the k-points): 67 s on 4 vCPUs (Intel Xeon).", "Together these used 3.4 vCPU-hours."]}}